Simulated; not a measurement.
{"formula": "Pd2MnSi", "space_group": "Cmcm", "property": "orbital make-up of the electronic states", "method": {"name": "r²SCAN, with Löwdin's projections of the states", "program": "our DFT code", "known_error": "In our tests on 61 crystals, our DFT code and VASP agreed within 0.05 eV on a centre and 1 point on a share nine times in ten, but another choice of orbitals often changes a share by 10 to 60% of itself, and typically moves a centre by 0.1 eV, or by 0.3 for an early metal's d and 0.7 for a metal's p."}, "notes": ["Our DFT code projects the states on free atoms' orbitals, made orthogonal by Löwdin's method, and our own script averages over energy, so counts and shares are approximate.", "A shell's centre is the mean energy of the middle 80% of its filled states, over all its element's atoms, and its marks are the means around their 10% and 90% points. Its count includes its share of the bonds, so a formally empty shell has one too.", "Energies are from the Fermi level, and states are counted down to −12 eV, or −17 for Si 3p. A shell may have gaps between its marks, so its centre is a mean and needn't be a level. Weight in a distant band can pull a mark far out, and the centre too.", "Densities of states are of both spins, and are converged to about 5%, except beside narrow peaks and in dips. Those at the Fermi level are averaged over about 0.1 eV, so beside a steep edge they take in its tail.", "The rest of the states lies in shells that aren't named, such as most elements' outer s, or in no orbital, as between the atoms. Most metals' empty p shells aren't projected on, so their neighbours' counts and shares take in part of that weight.", "The remaining notes are on the crystal's structure and ground state.", "r²SCAN can give a metal moments that are too large, or that the real one lacks, and can choose the wrong order."], "structure": {"cell": {"a": 3.277, "b": 10.059, "c": 7.106}, "sites": [["Pd", "8f", 0, 0.1355, 0.0469], ["Mn", "4c", 0, 0.4639, 0.25], ["Si", "4c", 0, 0.7446, 0.25]], "relaxed_in": "r²SCAN", "starting_structure": "a calculated one from the Alexandria database"}, "values": {"filled_shells": {"Pd 4d": {"electrons_per_atom": 9.3, "centre_eV": -3.94, "lower_mark_eV": -5.9, "upper_mark_eV": -2.0}, "Mn 3d": {"electrons_per_atom": 5.5, "centre_eV": -3.33, "lower_mark_eV": -5.0, "upper_mark_eV": -1.7}, "Si 3p": {"electrons_per_atom": 2.9, "centre_eV": -4.54, "lower_mark_eV": -6.8, "upper_mark_eV": -0.9}}, "states_at_the_fermi_level_per_eV_per_atom": 0.27, "mean_states_per_eV_per_atom_in_ranges_from_the_fermi_level": {"−1.5 to 0 eV": 0.38, "−0.3 to 0 eV": 0.27, "0 to 0.3 eV": 0.31, "0 to 1.5 eV": 0.42}, "shares_at_the_fermi_level_percent": {"Si 3p": 28, "Pd 4d": 25, "Mn 3d": 20, "the rest": 27}, "states_at_the_fermi_level_per_eV_per_atom_of_its_element": {"Pd 4d": 0.13, "Mn 3d": 0.21, "Si 3p": 0.3}}, "ground_state": {"method": "r²SCAN", "program": "our DFT code", "energy_above_hull_meV_per_atom": 19, "magnetic_order": "ferromagnetic"}, "notes_on_the_results": {"notes": ["Within 1.5 eV of the Fermi level the density of states, per eV and atom and averaged over about 0.1 eV, is highest (0.64) at the upper end of that range. Within 1.5 eV of the Fermi level it is lowest (0.26) at −0.05 eV."]}, "run_times": {"this_property": ["Our DFT code, r²SCAN single point with density of states (8 atoms, 605 k-points, 4,410-point k-mesh for the density of states, spin-polarised): 61 s on 16 vCPUs (AMD EPYC)."]}}